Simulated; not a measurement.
{"formula": "La2RuIrGe4", "space_group": "Amm2", "property": "Mössbauer parameters", "of": {"nucleus": "99Ru"}, "method": {"name": "r²SCAN", "program": "dft", "known_error": "In our tests its isomer shifts missed 11 measured ones by 0.06 mm/s on average, of a range of 1.9."}, "notes": ["The parameters are for atoms at rest. Velocities are for the γ ray of 89.4 keV. The coupling is eQVzz, for the excited level's tabulated quadrupole moment Q of +231 mb (Stone, IAEA, INDC(NDS)-0833, 2021).", "The isomer shift is against Ru metal, from the density at the nucleus by a straight line that is fitted to the measured shifts of 11 sites. Four of those are complex ions, which we calculated in salts of our own choice. We haven't compared this nucleus's calculated couplings with measured ones.", "Spin–orbit coupling is left out, which can move the gradients at and beside Ir. In our tests it moved some heavy elements' by next to nothing, and Bi's in Bi₂Se₃ by over half."], "caution": "Some of these results are doubtful; see the notes after them.", "values": {"sites": {"Ru": {"isomer_shift_mm_per_s": -0.26, "quadrupole_coupling_mm_per_s": -0.06, "Vzz_1e21_V_per_m2": -0.83, "asymmetry": 0.4, "Vzz_axis": "along c (towards a neighbouring Ge)"}}}, "structure": {"cell": {"a": 4.368, "b": 4.409, "c": 17.319}, "sites": [["La", "2a", 0, 0, 0], ["La", "2b", 0.5, 0, 0.2179], ["Ru", "2a", 0, 0, 0.7889], ["Ir", "2b", 0.5, 0, 0.4291], ["Ge", "2a", 0, 0, 0.3575], ["Ge", "2a", 0, 0, 0.6507], ["Ge", "2b", 0.5, 0, 0.5681], ["Ge", "2b", 0.5, 0, 0.8579]], "relaxed_in": "r²SCAN", "starting_structure": "a calculated one from the Open Quantum Materials Database"}, "ground_state": {"method": "r²SCAN", "program": "dft", "energy_above_hull_meV_per_atom": 38, "magnetic_order": "none"}, "notes_on_the_results": {"notes": ["At Ru, a coarser mesh of k-points changes the quadrupole coupling by 0.01 mm/s.", "By Löwdin's projections, Ru's d orbitals hold 7.52 electrons, and dxy + dx²−y² − (dxz + dyz)/2 − dz² is 0.00, with z along the axis of Vzz. These counts move charge from anions to cations, so they compare only between sites with like neighbours, and to about 0.03 electron. A positive imbalance makes Vzz more positive, but uneven p orbitals, which aren't counted, often outweigh it."]}, "run_times": {"this_property": ["r²SCAN single point with electric field gradients, 2 runs (8 atoms): 21 s (1,188 k-points) and 38 s (2,560 k-points) on 16 vCPUs (AMD EPYC).", "r²SCAN single point (8 atoms, 512 k-points): 49 s on 4 vCPUs (AMD EPYC).", "Together these used 19 vCPU-minutes."]}}